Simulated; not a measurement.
{"formula": "GaSn2", "space_group": "R-3m", "property": "Mössbauer parameters", "of": {"nucleus": "119Sn"}, "method": {"name": "r²SCAN", "program": "dft", "known_error": "In our tests its isomer shifts missed 27 measured ones by 0.12 mm/s on average, and its splittings were typically a quarter off, and too large for tin(II)."}, "notes": ["The parameters are for atoms at rest. Velocities are for the γ ray of 23.87 keV. The splitting has the sign of eQVzz, for the excited level's tabulated quadrupole moment Q of −132 mb (Stone, IAEA, INDC(NDS)-0833, 2021).", "The isomer shift is against CaSnO₃ or SnO₂, from the density at the nucleus by a straight line that is fitted to the measured shifts of 27 sites. How well it ranks similar crystals hasn't been tested.", "Spin–orbit coupling is left out, which can move the gradients at and beside Sn. In our tests it moved some heavy elements' by next to nothing, and Bi's in Bi₂Se₃ by over half.", "The remaining notes are on the crystal's structure and ground state.", "r²SCAN puts grey tin, the reference for Sn, about 0.1 eV per atom too far below white tin, the metal (against the real difference in Mehl et al., arXiv:2010.07168). So a metal's formation energy can be about 0.1 eV too high for each Sn atom, as our fit to measured intermetallics also finds, with a wide scatter. That changes its energy above the hull only where elemental Sn is a competing phase."], "values": {"sites": {"Sn": {"isomer_shift_mm_per_s": 2.47, "quadrupole_splitting_mm_per_s": 0.65, "Vzz_1e21_V_per_m2": -7.83, "asymmetry": 0.02, "Vzz_axis": "along c (along its bonds to Ga and Sn)"}}}, "structure": {"cell": {"a": 5.393, "c": 8.679}, "sites": [["Ga", "3a", 0, 0, 0], ["Sn", "6c", 0, 0, 0.3231]], "relaxed_in": "r²SCAN", "starting_structure": "a calculated one from the Alexandria database"}, "ground_state": {"method": "r²SCAN", "program": "dft", "energy_above_hull_meV_per_atom": 132, "magnetic_order": "none"}, "notes_on_the_results": {"notes": ["By Löwdin's projections, Sn's valence shell holds 1.47 s and 2.36 p electrons, of which the p orbital along the axis of Vzz holds 0.84 electrons, and the two across it 0.76 each on average. These counts move charge from anions to cations, so they compare only between sites with like neighbours, and to about 0.03 electron. In our tests an imbalance of under 0.2 electron followed the gradient poorly. In a few test crystals an s electron was worth about +3.6 mm/s of shift, and a p electron −0.4.", "The remaining notes are on the crystal's structure and ground state.", "The crystal's relaxation began in space group C2/m with 3 atoms in the primitive cell, and ended within 0.03 Å of the higher symmetry of space group R-3m."]}, "run_times": {"this_property": ["r²SCAN single point with electric field gradients, 2 runs (3 atoms): 7 s (6,174 k-points) and 14 s (15,028 k-points) on 16 vCPUs (AMD EPYC).", "r²SCAN single point (3 atoms, 3,200 k-points): 13 s on 16 vCPUs (Intel Xeon).", "Together these used 9.1 vCPU-minutes."]}}